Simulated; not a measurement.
{"formula": "Y(SeO4)F", "space_group": "C2/m", "property": "Seebeck coefficient against doping and temperature", "of": {"carriers": "electrons"}, "method": {"name": "Boltzmann equation at a constant relaxation time, on HSE06's bands with spin–orbit coupling, as our own script fitted them to its levels and r²SCAN's", "program": "The DFT code and BoltzTraP2 26.3.1", "known_error": "In our only tests with gaps over 1 eV in r²SCAN, on three oxides and TiCoSb, whose gaps reach 2.2 eV, it fell short of all 14 measured coefficients, typically by a third."}, "notes": ["BoltzTraP2 interpolated the bands from 234 k-points that symmetry leaves distinct, and misses further points near the edges by about 1 meV.", "Each mass is that of one parabolic band with as many electrons and the same conductivity or Seebeck coefficient.", "The values without an axis are for grains of all orientations side by side. In so low a symmetry the axes are the conductivity's principal ones, which are found anew at each doping and temperature.", "While one sign of carrier conducts, the coefficient depends on how the relaxation time changes with energy, and not on its length. The second set of values has scattering in proportion to the density of states, which in doped crystals missed measurements by more, nearly always falling short, and sometimes had the wrong sign.", "Doping only moves the Fermi level in the static crystal's bands, which is crude at 10²¹ per cm³. Phonon drag and polarons are left out, and whether the crystal can be so doped or so heated isn't calculated.", "The remaining notes are on the crystal's structure and ground state.", "The gap in r²SCAN is typically 20 to 30% too narrow, by our tests."], "values": {"net_doping_per_cm3": [1e+18, 1e+19, 1e+20, 1e+21], "seebeck_coefficient_microvolt_per_K": {"300 K": [-478, -284, -124, -60], "600 K": [-608, -412, -231, -106], "900 K": [-687, -489, -298, -136]}, "seebeck_coefficient_with_scattering_by_density_of_states_microvolt_per_K": {"300 K": [-412, -220, -58, -12], "600 K": [-510, -314, -130, -32], "900 K": [-582, -384, -195, -66]}, "seebeck_coefficient_by_axis_microvolt_per_K": {"best conducting": {"300 K": [-488, -295, -140, -71], "600 K": [-636, -440, -259, -122], "900 K": [-714, -517, -324, -152]}, "second": {"300 K": [-470, -276, -114, -32], "600 K": [-580, -384, -200, -55], "900 K": [-642, -444, -251, -77]}, "third": {"300 K": [-464, -269, -93, -10], "600 K": [-549, -352, -162, -31], "900 K": [-608, -411, -218, -61]}}, "conductivity_over_relaxation_time_1e18_per_ohm_m_s": {"300 K": [0.031, 0.31, 2.8, 18], "600 K": [0.025, 0.24, 2.3, 17], "900 K": [0.02, 0.2, 1.9, 15]}, "conductivity_over_relaxation_time_by_axis_1e18_per_ohm_m_s": {"best conducting": {"300 K": [0.047, 0.47, 4.5, 41], "600 K": [0.044, 0.44, 4.3, 39], "900 K": [0.04, 0.4, 4.0, 36]}, "second": {"300 K": [0.025, 0.24, 2.1, 9.6], "600 K": [0.017, 0.17, 1.5, 7.8], "900 K": [0.012, 0.12, 1.1, 6.3]}, "third": {"300 K": [0.022, 0.21, 1.7, 3.4], "600 K": [0.013, 0.13, 1.0, 3.3], "900 K": [0.0075, 0.074, 0.65, 2.8]}}, "fermi_level_above_the_conduction_band_bottom_eV": {"300 K": [-0.08, -0.02, 0.08, 0.23], "600 K": [-0.23, -0.1, 0.03, 0.21], "900 K": [-0.41, -0.23, -0.04, 0.19]}, "conductivity_mass_in_electron_masses": {"300 K": [0.9, 0.91, 1.0, 1.6], "600 K": [1.1, 1.2, 1.2, 1.7], "900 K": [1.4, 1.4, 1.5, 1.9]}, "seebeck_mass_in_electron_masses": {"300 K": [0.89, 0.9, 1.0, 2.0], "600 K": [1.2, 1.2, 1.4, 1.9], "900 K": [1.5, 1.5, 1.6, 1.8]}, "highest_power_factor_over_relaxation_time_1e10_W_per_m_K2_s": {"300 K": 6.7, "600 K": 19, "900 K": 28}, "doping_at_that_power_factor_per_cm3": {"300 K": 7e+20, "600 K": 8e+20, "900 K": 8e+20}, "seebeck_coefficient_at_that_power_factor_microvolt_per_K": {"300 K": -71, "600 K": -119, "900 K": -153}, "with_a_coefficient_of_at_least_100_microvolt_per_K": {"highest_power_factor_over_relaxation_time_1e10_W_per_m_K2_s": {"300 K": 4.7}, "doping_at_that_power_factor_per_cm3": {"300 K": 2e+20}, "seebeck_coefficient_at_that_power_factor_microvolt_per_K": {"300 K": -100}}, "gap_of_these_bands_eV": 6.42}, "structure": {"cell": {"a": 9.065, "b": 7.114, "c": 6.657, "beta": 106.1}, "sites": [["Y", "4i", 0.2053, 0, 0.1199], ["Se", "4i", 0.35, 0, 0.7188], ["O", "4i", 0.2392, 0, 0.4824], ["O", "4i", 0.469, 0, 0.2686], ["O", "8j", 0.1922, 0.3228, 0.1438], ["F", "4i", 0.0226, 0, 0.8258]], "relaxed_in": "r²SCAN", "starting_structure": "a calculated one from the Alexandria database"}, "ground_state": {"method": "r²SCAN", "program": "dft", "energy_above_hull_meV_per_atom": 0, "magnetic_order": "none"}, "notes_on_the_results": {"notes": ["The bands are r²SCAN's, corrected by a fit to HSE06's own levels at 39 k-points. Near the edges the fit misses a point that is left out of it by about 5 meV, on average.", "The bands have a gap of 6.42 eV, against a gap of 5.06 eV in r²SCAN with spin–orbit coupling.", "Within 0.3 eV of their bottom, the conduction bands have minima at Γ (one valley) and at the zone-boundary point k = (1, 0, 0) (one valley, 0.25 eV higher). Here k is in the reciprocal axes of the conventional cell. Valleys with a barrier of under 15 meV between them count as one.", "The highest power factor is sought among the dopings of 10¹⁷ to 10²¹ per cm³ that give the coefficient the carriers' own sign, and leave the Fermi level within 0.5 eV of the gap. At 300 K its coefficient is under 100 μV/K in size, so the carriers' own conduction of heat would leave a poor thermoelectric."]}, "run_times": {"this_property": ["r²SCAN+SOC single point with band energies, 5 runs (14 atoms, 48 k-points): from 8 s (bands at 8 k-points) to 31 s (bands at 90 k-points) on 16 vCPUs, summing to 92 s.", "Gaussian-process model of a hybrid's correction to the bands, 3 runs: 2 s each on 4 vCPUs (AMD EPYC), summing to 6 s.", "HSE06+SOC single point with band energies, 2 runs (14 atoms, 18 k-points, light settings): 2.0 min (bands at 13 k-points) and 2.8 min (bands at 18 k-points) on 16 vCPUs (Intel Xeon).", "BoltzTraP2, band interpolation and Boltzmann transport (14 atoms, 13 bands, 234 irreducible k-points): 8 s on 4 vCPUs (AMD EPYC).", "BoltzTraP2, band interpolation and search for valleys (14 atoms, 13 bands, 234 irreducible k-points): 3 s on 4 vCPUs (AMD EPYC).", "Together these used 1.7 vCPU-hours."]}}